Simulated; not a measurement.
{"formula": "Li4InOsO6", "space_group": "C2", "property": "relaxed structure and formation energy", "method": {"name": "r²SCAN", "program": "dft", "known_error": "On oxides and halides in our tests, it missed measured formation enthalpies by 0.07 eV per atom and volumes by 1% on average. Its competing phases and elements may have used any of our builds. Put on one zero, their energies agreed within 0.13 meV per atom in nine of ten, but about one magnetic run in fifty ended in another state."}, "notes": ["A learned potential took the relaxation's first steps, and DFT finished it. No distortion of lower symmetry was looked for, except any that an order of spins or orbitals brings, so the crystal may be unstable against one.", "The values with spin–orbit coupling rest on a further run, with no atom moved and the spins started along c. All the others leave it out.", "The hull is built from a list of measured and predicted phases of these elements, in the same method. Most of those were relaxed by a learned potential and then loosely by DFT, which in a few left the potential's cell as it was.", "In our tests the cohesive energies of 22 transition metals missed by 0.4 eV per atom on average, and a compound carries its elements' errors in proportion.", "A label such as Li1 counts that element's sites, in the structure's order.", "The formation energy is relative to bcc Li, tetragonal In, hcp Os and O₂ molecules.", "Our list of phases has no other structure of this formula, so none was compared.", "Its gap is called direct or indirect in the zone of the magnetic cell, which is twice as large as the crystal's primitive cell and folds its bands.", "With spin–orbit coupling a gap in r²SCAN is usually too narrow, so it needn't be nearer the real one than the gap without.", "The magnetic orders were compared without spin–orbit coupling, which is strong on Os, and can change which is lowest.", "r²SCAN can choose the wrong magnetic order, or give one to a crystal that really has none."], "caution": "Some of these results are doubtful; see the notes after them.", "structure": {"cell": {"a": 5.28, "b": 9.192, "c": 5.148, "beta": 109.55}, "sites": [["Li", "2a", 0, 0, 0], ["Li", "2a", 0, 0.3192, 0], ["Li", "2a", 0, 0.6333, 0], ["Li", "2b", 0, 0.1532, 0.5], ["In", "2b", 0, 0.8188, 0.5], ["Os", "2b", 0, 0.4862, 0.5], ["O", "4c", 0.232, 0.486, 0.2686], ["O", "4c", 0.2303, 0.3358, 0.7363], ["O", "4c", 0.2284, 0.6407, 0.7387]], "relaxed_in": "r²SCAN", "before_relaxation": {"source": "a calculated one from the Open Quantum Materials Database", "space_group": "C2", "cell": {"a": 5.276, "b": 9.127, "c": 5.179, "beta": 110}, "sites": [["Li", "2a", 0, 0, 0], ["Li", "2a", 0, 0.3173, 0], ["Li", "2a", 0, 0.6449, 0], ["Li", "2b", 0, 0.1562, 0.5], ["In", "2b", 0, 0.822, 0.5], ["Os", "2b", 0, 0.4889, 0.5], ["O", "4c", 0.2306, 0.4904, 0.2658], ["O", "4c", 0.2333, 0.336, 0.7415], ["O", "4c", 0.2343, 0.644, 0.7424]]}}, "values": {"formation_energy_eV_per_atom": -1.833, "energy_above_hull_meV_per_atom": 21, "cohesive_energy_eV_per_atom": 4.66, "band_gap_eV": 1.5, "gap_is_direct": true, "least_direct_gap_eV": 1.5, "density_g_per_cm3": 6.05, "volume_Å3_per_atom": 9.81, "magnetic_order": "antiferromagnetic", "kind_of_order_is_decided_in_this_method": true, "net_moment_μB_per_formula_unit": 0.0, "formation_energy_with_spin_orbit_eV_per_atom": -1.834, "band_gap_with_spin_orbit_eV": 1.28, "dimensions_of_bonding": 3, "is_polar": true, "nearest_neighbours_Å": {"Os–O": 1.97, "Li–O": 2.03, "In–O": 2.16}, "neighbours": {"Li1, Li2 and Li4": "6 O at 2.06 to 2.30 Å [LiO₆ octahedron, uneven bonds, angles 80 to 102°]", "Li3": "6 O (2 at 2.03, 2 at 2.09 and 2 at 2.46 Å) [LiO₆ octahedron, uneven bonds, angles 82 to 97°]", "In": "6 O (4 at 2.16 and 2 at 2.17 Å) [InO₆ octahedron, angles 80 to 95°]", "Os": "6 O (4 at 1.97 and 2 at 2.00 Å) [OsO₆ octahedron]", "O1, O2 and O3": "1 Os at 1.97 to 2.00 Å, 4 Li at 2.03 to 2.46 Å and 1 In at 2.16 to 2.17 Å"}, "shortest_distances_of_other_pairs_Å": {"Li–Li": 2.89, "Li–Os": 2.91, "Li–In": 3.01, "In–Os": 3.06}, "lowest_mixture_of_other_formulas": [{"formula": "Li3OsO4", "space_group": "P-1", "share_of_atoms": 0.667, "formation_energy_eV_per_atom": -1.806, "structure_is_from": "our own calculations"}, {"formula": "LiInO2", "space_group": "I4_1/amd", "share_of_atoms": 0.333, "formation_energy_eV_per_atom": -1.95, "structure_is_from": "the Materials Project"}], "energy_above_that_mixture_meV_per_atom": 21}, "notes_on_the_results": {"notes": ["Through their 6 O, Li1 to Li3 each share edges with 8 Li, 2 In and 2 Os, and corners with 2 Li (Li–O–Li 172 to 175°), 2 In and 2 Os. Through its 6 O, Li4 shares edges with 6 Li, 3 In and 3 Os, and corners with 6 Li (Li–O–Li 172 to 175°). Through its 6 O, In shares edges with 9 Li and 3 Os, and corners with 6 Li. Through its 6 O, Os shares edges with 9 Li and 3 In, and corners with 6 Li.", "A non-collinear magnetic order, of which none was calculated, is likely to be lower.", "Without a U, the gap in r²SCAN of a compound with moments on an open d shell can be several times too narrow."]}, "run_times": {"relaxation_and_ground_state": ["The learned potential PET-MAD, first guess at the structure, which DFT may not use (12 atoms): 12 s on 4 vCPUs (AMD EPYC).", "r²SCAN single point, 7 runs: from 5 s (12 atoms, 60 k-points, light settings) to 20 s (24 atoms, 30 k-points, spin-polarised, light settings) on 4 vCPUs (Intel Xeon), summing to 96 s.", "r²SCAN single point, 4 runs (spin-polarised): from 7 s (24 atoms, 32 k-points, light settings) to 34 s (24 atoms, 168 k-points) on 16 vCPUs (Intel Xeon), summing to 68 s.", "r²SCAN relaxation, 2 runs (spin-polarised): 10 s (12 atoms, 100 k-points, 6 steps) and 14 s (24 atoms, 48 k-points, 5 steps) on 16 vCPUs (Intel Xeon).", "r²SCAN single point with band energies, 3 runs (24 atoms, spin-polarised): from 8 s (32 k-points, bands at 11 k-points) to 64 s (168 k-points, bands at 156 k-points) on 16 vCPUs (Intel Xeon), summing to 1.9 min.", "r²SCAN+SOC single point with band energies, 2 runs (24 atoms, 32 k-points): 27 s (bands at 11 k-points) and 35 s (with a search for the band edges over many further k-points) on 16 vCPUs (Intel Xeon).", "Together these used 78 vCPU-minutes."]}}